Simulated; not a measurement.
{"formula": "NbCoNiIn", "space_group": "F-43m", "property": "altermagnetism and spin splitting", "method": {"name": "r²SCAN", "program": "dft", "known_error": "Its classing of a given order agreed with a second analysis for all 137 antiferromagnets in our tests, so it is as sure as the calculated order and structure."}, "notes": ["In the calculated order, spins are opposed in half of the Co–Co pairs at 4.36 Å and in all at 6.16 Å. The real crystal's pattern can be another.", "The remaining notes are on the crystal's structure and ground state.", "r²SCAN puts the magnetic metals Cr, Fe and Co too low in energy beside many of their compounds, so one that has been made can seem unstable, most of all where that element is among its competing phases.", "r²SCAN can give a metal moments that are too large, or that the real one lacks, and can choose the wrong order."], "caution": "The crystal's structure or ground state is in some doubt; see the notes after the results.", "values": {"is_altermagnet": false, "largest_spin_moment_within_a_sphere_μB": 1.58}, "structure": {"cell": {"a": 6.164}, "sites": [["Nb", "4a", 0, 0, 0], ["Co", "4c", 0.25, 0.25, 0.25], ["Ni", "4d", 0.75, 0.75, 0.75], ["In", "4b", 0.5, 0.5, 0.5]], "relaxed_in": "r²SCAN", "starting_structure": "a calculated one from the Alexandria database"}, "ground_state": {"method": "r²SCAN", "program": "dft", "energy_above_hull_meV_per_atom": 55, "magnetic_order": "antiferromagnetic"}, "notes_on_the_results": {"notes": ["It isn't an altermagnet, since a translation takes one spin's atoms to the other's, which makes the two spins' bands the same at every k-point. None of the orders that were searched is one.", "The remaining notes are on the crystal's structure and ground state.", "In its magnetic order, a distortion shifts atoms by up to 0.01 Å, which is averaged out in the structure that is given."]}}